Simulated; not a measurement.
{"formula": "Rh7In", "space_group": "Fm-3m", "property": "Bader charges", "method": {"name": "r²SCAN, with Bader's analysis of the density", "program": "our DFT code", "known_error": "In our tests on over 100 crystals, our DFT code's and VASP's mean charges of an element differed by 0.01 e in the median, and by about 0.3 e at most, in perchlorates, where our DFT code's match a calculation with all the electrons."}, "notes": ["Sites are numbered by element in the order of the structure's list, and are given only where an element's atoms differ by 0.05 e or more.", "A Bader charge is not an oxidation state: in a salt it's usually smaller, and in an alloy it also counts how the atoms share the space.", "Our own script averages the atoms' charges, and gives any maximum of the density on a bond between two like atoms of a non-metal or metalloid to those atoms.", "Electrons between the atoms, as in an electride, count as an atom's unless the density has a maximum there."], "structure": {"cell": {"a": 7.715}, "sites": [["Rh", "4a", 0, 0, 0], ["Rh", "24d", 0, 0.25, 0.25], ["In", "4b", 0.5, 0.5, 0.5]], "relaxed_in": "r²SCAN", "starting_structure": "a calculated one from the Alexandria database"}, "values": {"mean_charges_e": {"Rh": -0.13, "In": 0.89}, "charges_of_unlike_sites_e": {"Rh1": -0.03, "Rh2": -0.14}, "mean_basin_volumes_Å3": {"Rh": 14.6, "In": 12.6}}, "ground_state": {"method": "r²SCAN", "program": "our DFT code", "energy_above_hull_meV_per_atom": 30, "magnetic_order": "none"}, "run_times": {"this_property": ["Our DFT code, r²SCAN single point with Bader charges (8 atoms, 9×9×9 k-mesh): 11 s on 4 vCPUs (AMD EPYC)."]}}